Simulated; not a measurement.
{"formula": "W2C", "space_group": "Pbcn", "property": "vacancy", "of": {"defect": "C vacancy", "charge": 0}, "method": {"name": "r²SCAN supercell, relaxed in a fixed cell", "program": "dft", "known_error": "In 25 pure metals the vacancy's energy was 0.3 eV from the measured one on average and up to 1.1 eV off; no alloy or metallic compound was checked, and of magnetic compounds only two oxides, whose O vacancies were 0.3 and 0.9 eV too high."}, "notes": ["It is in a supercell of 48 atoms that repeats every 9.3 Å.", "In the compound the chemical potential of C is at most its element's, and wherever it is lower, the vacancy costs less by as much.", "The values leave out spin–orbit coupling."], "structure": {"cell": {"a": 4.716, "b": 6.079, "c": 5.207}, "sites": [["W", "8d", 0.244, 0.1232, 0.0811], ["C", "4c", 0, 0.3788, 0.25]], "relaxed_in": "r²SCAN", "starting_structure": "a calculated one from the Materials Project"}, "values": {"formation_energy_with_its_atom_put_in_its_element_eV": 0.33, "the_same_with_no_atom_moved_eV": 0.58, "element_as": "graphite (space group P6_3/mmc)", "change_of_net_moment_muB": 0.0}, "ground_state": {"method": "r²SCAN", "program": "dft", "energy_above_hull_meV_per_atom": 110, "magnetic_order": "none"}, "notes_on_the_results": {"notes": ["Relaxing moves the nearest atoms: 6 W by 0.07 Å inwards on average.", "A learned potential (PET-OMat) gave DFT its first guess, and found no other low minimum by pushing the atoms around this vacancy."]}, "run_times": {"this_property": ["The learned potential PET-OMat, relaxations of a supercell with a vacancy (47 atoms, 1 defect position): 33 s on 16 vCPUs (AMD EPYC).", "r²SCAN relaxation in a fixed cell, 2 runs (3×3×3 k-mesh): 33 s (48 atoms, 4 steps) and 40 s (47 atoms, 5 steps) on 16 vCPUs (AMD EPYC).", "r²SCAN single point, 5 runs: from 15 s (12 atoms, 1,024 k-points) to 2.2 min (47 atoms, 256 k-points) on 16 vCPUs (AMD EPYC), summing to 4.2 min.", "r²SCAN single point (12 atoms, 108 k-points): 8 s on 4 vCPUs (AMD EPYC).", "Together these used 96 vCPU-minutes.", "Its runs, timed or not, include those on the perfect crystal, but not any shared ones behind its element's energy."]}}